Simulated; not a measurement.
{"formula": "Dy2CuGe6", "space_group": "Amm2", "property": "Bader charges", "method": {"name": "r²SCAN, with Bader's analysis of the density", "program": "our DFT code", "known_error": "In our tests on ten compounds of lanthanides with 4f in the core, our DFT code's charge on the lanthanide was 0.03 to 0.08 e higher than VASP's, and no other element's differed by more."}, "notes": ["Sites are numbered by element in the order of the structure's list, and are given only where an element's atoms differ by 0.05 e or more.", "A Bader charge is not an oxidation state: in a salt it's usually smaller, and in an alloy it also counts how the atoms share the space.", "Our own script averages the atoms' charges, and gives any maximum of the density on a bond between two like atoms of a non-metal or metalloid to those atoms.", "Electrons between the atoms, as in an electride, count as an atom's unless the density has a maximum there.", "The remaining notes are on the crystal's structure and ground state.", "Dy is calculated as trivalent, with its 4f electrons held in the core, so their moment and levels are left out. Its PAW file is pslibrary's, regenerated with an added f projector that was set by agreement with VASP."], "structure": {"cell": {"a": 4.073, "b": 4.004, "c": 21.279}, "sites": [["Dy", "2a", 0, 0, 0], ["Dy", "2a", 0, 0, 0.3341], ["Cu", "2b", 0.5, 0, 0.5555], ["Ge", "2a", 0, 0, 0.615], ["Ge", "2a", 0, 0, 0.7305], ["Ge", "2b", 0.5, 0, 0.1155], ["Ge", "2b", 0.5, 0, 0.2315], ["Ge", "2b", 0.5, 0, 0.4471], ["Ge", "2b", 0.5, 0, 0.8759]], "relaxed_in": "r²SCAN", "starting_structure": "a calculated one from the Materials Project"}, "values": {"mean_charges_e": {"Dy": 1.54, "Cu": -0.39, "Ge": -0.45}, "charges_of_unlike_sites_e": {"Dy1": 1.57, "Dy2": 1.51, "Ge1": -0.21, "Ge2": -0.27, "Ge3": -0.18, "Ge4": -0.27, "Ge5": -0.93, "Ge6": -0.84}, "mean_basin_volumes_Å3": {"Dy": 16.8, "Cu": 13.9, "Ge": 21.0}}, "ground_state": {"method": "r²SCAN", "program": "our DFT code", "energy_above_hull_meV_per_atom": 59, "magnetic_order_without_4f_moments": "none"}, "run_times": {"this_property": ["Our DFT code, r²SCAN single point with Bader charges (9 atoms, 560 k-points): 58 s on 4 vCPUs (AMD EPYC)."]}}